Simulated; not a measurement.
{"material": "P4/nmm ZrSiS(001) on Im-3m W(100)", "family": "joints between two conductors", "design": {"substrate": "W", "film": "ZrSiS", "fit": 1}, "method": "One abrupt interface between two stoichiometric slabs in vacuum, at 0 K, with the film strained to the substrate. Indices are on the axes of each space group's standard setting. Each crystal was relaxed beforehand in r²SCAN+rVV10 in VASP. The learned potential PET-MAD ranked its faces and endings, and with D3 chose the arrangement, and but for magnetic metals and some other magnets set the film's thinning and inner displacements and each slab's far face, which DFT holds as they are. r²SCAN+rVV10 in our DFT code (PAW, 480 eV, dipole correction) relaxed up to 6 Å on each side of the interface, and the same atoms of each slab alone, for up to three pairs of endings. The values are those of the pair with the highest work of separation less the cost of its two cuts, which is the potential's less what the bare slabs gain in DFT.", "check_against_measurements": {"summary": "The works were compared with published values for 30 pairs. The 6 pairs of solid elements, whose values rest on estimated surface energies, were 0.27 J/m² off (root mean square), but the 24 of a metal on a carbide, nitride or boride, mostly measured as liquid drops and then raised by 28% (the median by which the solid metals' calculated surface energies exceed their liquids' measured surface tensions), were 1.3 J/m² too high on average, and their differences hardly beat predicting none (1.15 against 1.26 J/m²). The work functions of 41 faces, nearly all of elements, were 0.31 eV off, and 0.11 eV too low on average. Works between other compounds, and the distance, are unchecked. About a fifth of the library was added after this comparison: most of its magnets, ordered alloys and semimetals, every crystal of over 24 atoms, and those with Pr, Nd or a noble gas.", "properties": {"work of separation": {"bar": "missed, with an error in a change of 1.18 J/m², against a bar of 0.45 and 1.44 for predicting no change", "least_change_taken_as_resolved": "1.45 J/m²"}, "contact potential": {"bar": "missed, with an error in a change of 0.41 eV, against a bar of 0.30 and 0.82 for predicting no change", "least_change_taken_as_resolved": "0.45 eV"}}}, "warnings": ["Nothing tests how far the two crystals would react in time, or whether this interface could be grown. Other faces, endings or oxygen contents can give very different values."], "caution": "Some of these results are doubtful; see the notes after them.", "substrate": {"formula": "W", "space_group": "Im-3m", "lattice_lengths_A": [3.159, 3.159, 3.159], "face": "(100)", "cells_in_the_ending": 1, "outer_planes_before_relaxing": "W, W at 1.6 Å", "bare_work_function_eV": 4.34}, "film": {"formula": "ZrSiS", "space_group": "P4/nmm", "lattice_lengths_A": [3.544, 3.544, 8.116], "face": "(001)", "cells_in_the_ending": 1, "outer_planes_before_relaxing": "S, Zr at 0.9 Å", "on_the_relaxed_bare_face": "each element's outermost atom lies at a depth of 0.0 Å for S, 1.0 Å for Zr and 3.1 Å for Si", "note": "The lattice lengths are the unstrained crystal's, and the bare levels the strained film's.", "bare_work_function_eV": 4.79}, "fit": "4 cells of ZrSiS(001) on 5 of W(100), with [010] along [02-1], in 49.9 Å² and 88 atoms; the film is strained by −0.3% and −0.3% in the plane and +0.5% along its normal", "values": {"work_of_separation_J_per_m2": 2.59, "shortest_distance_across_A": 2.33, "contact_potential_eV": 0.45}, "standard_errors": {}, "definitions": {"work_of_separation_J_per_m2": "The energy to part the interface into two relaxed slabs, with the film still strained.", "shortest_distance_across_A": "The shortest distance between an atom of the substrate and one of the film.", "contact_potential_eV": "The film's work function less the substrate's, on the bare faces that join."}, "search": ["the learned potential PET-MAD, with D3's dispersion, relaxed 32 placings, and has a work of separation of 2.76 J/m² for this one", "ZrSiS ends, before relaxing and in one cell of its face, in S, Zr at 0.9 Å"], "other_endings": [], "bonding": "shortest distance across 2.33 Å (S–W, the film's atom first); contacts within 1.17 times their covalent radii and 0.7 Å of both atoms' shortest: S–W 18.0 per nm² at 2.33–2.65 Å, Zr–W 8.0 per nm² at 3.16 Å", "structure": {"cell_A": [[3.159, 6.318, 0.0], [-6.318, 3.159, 0.0], [0.0, 0.0, 40.32]], "symbols": "W W W W W W W W W W W W W W W W W W W W W W W W W W W W W W W W W W W W W W W W S Zr Si Si Zr S S Zr Si Si Zr S S Zr Si Si Zr S S Zr Si Si Zr S S Zr Si Si Zr S S Zr Si Si Zr S S Zr Si Si Zr S S Zr Si Si Zr S", "substrate_atoms": 40, "positions_from_the_learned_potential_A": [[-1.57, 4.74, 6.57], [-3.16, 6.32, 7.97], [-1.58, 4.74, 9.62], [-3.16, 6.32, 11.16], [-1.58, 4.74, 12.77], [-3.16, 6.32, 14.32], [-1.56, 4.74, 15.94], [-3.29, 3.19, 17.47], [-1.57, 7.9, 6.57], [-6.32, 3.16, 7.97], [-1.58, 7.9, 9.62], [-6.32, 3.16, 11.16], [-1.58, 7.9, 12.76], [-0.01, 0.01, 14.32], [-1.58, 7.9, 15.87], [-3.03, 6.29, 17.46], [-4.73, 4.74, 6.57], [0.0, 3.16, 7.97], [-4.74, 4.74, 9.62], [0.0, 3.16, 11.16], [-4.74, 4.74, 12.77], [-0.0, 3.16, 14.29], [-4.76, 4.75, 15.94], [-3.19, 9.36, 17.46], [1.59, 4.74, 6.57], [0.0, 6.32, 7.97], [1.58, 4.74, 9.62], [0.0, 6.32, 11.16], [1.58, 4.74, 12.77], [0.0, 6.32, 14.32], [1.58, 4.72, 15.94], [-0.0, 3.16, 17.35], [-1.57, 1.58, 6.57], [-3.16, 3.16, 7.97], [-1.58, 1.58, 9.62], [-3.16, 3.16, 11.16], [-1.58, 1.58, 12.77], [-3.16, 3.17, 14.32], [-1.58, 1.6, 15.94], [0.02, 6.45, 17.47], [-0.79, 5.54, 33.75], [-1.58, 7.91, 32.78], [-2.37, 6.33, 30.62], [0.0, 7.12, 30.62], [-0.79, 5.54, 28.46], [-1.58, 7.91, 27.57], [-0.79, 5.54, 25.57], [-1.58, 7.91, 24.68], [-2.37, 6.34, 22.5], [-0.0, 7.11, 22.5], [-0.81, 5.55, 20.36], [-1.57, 7.91, 18.99], [-2.37, 2.38, 33.75], [-3.16, 4.75, 32.78], [-3.95, 3.17, 30.62], [-1.58, 3.96, 30.62], [-2.37, 2.38, 28.46], [-3.16, 4.75, 27.57], [-2.37, 2.38, 25.57], [-3.16, 4.75, 24.68], [-3.94, 3.16, 22.5], [-1.58, 3.96, 22.52], [-2.38, 2.36, 20.36], [-3.16, 4.75, 19.42], [-3.95, 7.12, 33.75], [1.58, 6.33, 32.78], [0.79, 4.75, 30.62], [-3.16, 8.7, 30.62], [-3.95, 7.12, 28.46], [1.58, 6.33, 27.57], [-3.95, 7.12, 25.57], [1.58, 6.33, 24.68], [0.79, 4.75, 22.52], [-3.15, 8.7, 22.5], [-3.94, 7.14, 20.36], [1.58, 6.33, 19.42], [-5.53, 3.96, 33.75], [0.0, 3.17, 32.78], [-0.79, 1.59, 30.62], [-4.74, 5.54, 30.62], [-5.53, 3.96, 28.46], [0.0, 3.17, 27.57], [-5.53, 3.96, 25.57], [0.0, 3.17, 24.68], [-0.79, 1.59, 22.52], [-4.73, 5.54, 22.52], [-5.51, 3.95, 20.36], [0.0, 3.17, 19.68]], "relaxed_positions_A": [[-1.57, 4.74, 6.57], [-3.16, 6.32, 7.97], [-1.58, 4.74, 9.62], [-3.16, 6.32, 11.16], [-1.57, 4.74, 12.76], [-3.17, 6.31, 14.33], [-1.55, 4.74, 15.95], [-3.3, 3.17, 17.49], [-1.57, 7.9, 6.57], [-6.32, 3.16, 7.97], [-1.58, 7.9, 9.62], [-6.32, 3.16, 11.16], [-1.58, 7.9, 12.76], [-0.01, 0.01, 14.33], [-1.58, 7.9, 15.86], [-3.02, 6.31, 17.49], [-4.73, 4.74, 6.57], [0.0, 3.16, 7.97], [-4.74, 4.74, 9.62], [0.0, 3.16, 11.16], [-4.74, 4.73, 12.76], [0.0, 3.16, 14.3], [-4.77, 4.74, 15.95], [-3.17, 9.34, 17.49], [1.59, 4.74, 6.57], [0.0, 6.32, 7.97], [1.58, 4.74, 9.62], [0.0, 6.32, 11.16], [1.58, 4.73, 12.76], [0.01, 6.31, 14.33], [1.58, 4.71, 15.95], [-0.0, 3.16, 17.36], [-1.57, 1.58, 6.57], [-3.16, 3.16, 7.97], [-1.58, 1.58, 9.62], [-3.16, 3.16, 11.16], [-1.58, 1.59, 12.76], [-3.15, 3.17, 14.33], [-1.58, 1.61, 15.95], [0.01, 6.46, 17.49], [-0.79, 5.54, 33.82], [-1.58, 7.91, 32.86], [-2.37, 6.32, 30.7], [0.0, 7.11, 30.7], [-0.79, 5.53, 28.53], [-1.58, 7.9, 27.64], [-0.79, 5.53, 25.64], [-1.58, 7.9, 24.75], [-2.37, 6.33, 22.55], [-0.0, 7.11, 22.55], [-0.79, 5.51, 20.39], [-1.58, 7.9, 19.04], [-2.37, 2.38, 33.82], [-3.16, 4.75, 32.86], [-3.95, 3.17, 30.7], [-1.58, 3.96, 30.7], [-2.37, 2.38, 28.53], [-3.16, 4.74, 27.64], [-2.37, 2.38, 25.64], [-3.16, 4.74, 24.75], [-3.94, 3.16, 22.55], [-1.59, 3.96, 22.57], [-2.34, 2.38, 20.39], [-3.16, 4.74, 19.4], [-3.95, 7.12, 33.82], [1.58, 6.33, 32.86], [0.79, 4.74, 30.7], [-3.16, 8.69, 30.7], [-3.95, 7.11, 28.53], [1.58, 6.32, 27.64], [-3.95, 7.11, 25.64], [1.58, 6.32, 24.75], [0.79, 4.76, 22.57], [-3.15, 8.7, 22.55], [-3.98, 7.11, 20.39], [1.58, 6.32, 19.4], [-5.53, 3.96, 33.82], [0.0, 3.17, 32.86], [-0.79, 1.59, 30.7], [-4.74, 5.53, 30.7], [-5.53, 3.95, 28.53], [0.0, 3.17, 27.64], [-5.53, 3.95, 25.64], [0.0, 3.17, 24.75], [-0.79, 1.57, 22.57], [-4.72, 5.53, 22.57], [-5.53, 3.98, 20.39], [0.0, 3.17, 19.69]], "largest_force_eV_per_A": 0.031}, "notes_on_the_results": {"warnings": ["ZrSiS has few states at its Fermi level, which its faces, strain or doping can therefore move, and it's calculated without spin–orbit coupling."]}, "run_times": ["structure search with the learned potential PET-MAD and D3 (88 atoms): 153 s on 16 vCPUs (AMD EPYC).", "r²SCAN+rVV10 relaxation of a slab in our DFT code, 3 runs (40 to 88 atoms): 28 to 75 s each on 16 vCPUs (AMD EPYC).", "r²SCAN+rVV10 single point of a slab in our DFT code (88 atoms): 263 s on 60 vCPUs (Intel Xeon).", "r²SCAN+rVV10 single point of a slab in our DFT code, 2 runs (40 to 48 atoms): 60 to 102 s each on 16 vCPUs (AMD EPYC)."]}